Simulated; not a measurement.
{"formula": "Ti2Sn(PO4)3", "space_group": "R-3c", "property": "lattice thermal conductivity", "of": {"temperature_K": 300}, "method": {"name": "harmonic phonons by finite displacements in r²SCAN+U", "program": "Our DFT code for the forces and phonopy 4.13 for the interpolation, with our own scripts for the force constants and sums", "known_error": "In our tests of r²SCAN, 11 of 136 crystals with a measured structure had an imaginary mode, and in 7 crystals whose lowest mode was at 20i to 73i cm⁻¹, VASP's lay within 9 cm⁻¹ of it."}, "notes": ["The values leave out spin–orbit coupling.", "The remaining notes are on the crystal's structure and ground state.", "r²SCAN+U can choose the wrong magnetic order, or give one to a crystal that really has none.", "A U can give moments to a compound with one d electron that really has none, as it does the metal SrVO₃, and VO₂, whose ions really pair."], "caution": "Some of these results are doubtful; see the notes after them.", "structure": {"cell": {"a": 8.596, "c": 22.45}, "sites": [["Ti", "12c", 0, 0, 0.149], ["Sn", "6b", 0, 0, 0], ["P", "18e", 0.2893, 0, 0.25], ["O", "36f", 0.0237, 0.2028, 0.1938], ["O", "36f", 0.0245, 0.19, 0.9112]], "relaxed_in": "r²SCAN+U (U = 1.4 eV on Ti)", "starting_structure": "a calculated one from the Materials Project"}, "values": {"conductivity_W_per_m_K": null}, "ground_state": {"method": "r²SCAN+U", "program": "our DFT code", "energy_above_hull_meV_per_atom": 24, "magnetic_order": "ferromagnetic", "kind_of_order_is_decided_in_this_method": false}, "notes_on_the_results": {"notes": ["No conductivity was calculated, since the Boltzmann equation needs every phonon to be real.", "With so small a gap the electrons are smeared by 0.15 eV, as a metal's are, which can put some of them across it.", "There are imaginary modes at 4 of the 4 wavevectors that were calculated. The lowest calculated mode is 296i cm⁻¹ at Γ. It has 94% of its kinetic energy on O. O moves furthest. So the crystal, as calculated, would distort at 0 K.", "The remaining notes are on the crystal's structure and ground state.", "The magnetic order is undecided, since the lowest states are too close to rank with confidence."]}, "run_times": {"this_property": ["Our DFT code, r²SCAN+U single point, 86 runs (spin-polarised): from 27 s (36 atoms, 128 k-points) to 14 min (72 atoms, 64 k-points) on 16 vCPUs, summing to 10 h.", "phonopy, phonon spectrum and thermal properties from given force constants (36 atoms): 3 s on 4 vCPUs (AMD EPYC).", "phonopy, phonon density of states from given force constants (36 atoms): 2 s on 4 vCPUs (AMD EPYC).", "Together these used 163 vCPU-hours."]}}